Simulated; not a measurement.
{"formula": "Na3IrO4", "space_group": "Cmmm", "property": "Bader charges", "method": {"name": "r²SCAN, with Bader's analysis of the density", "program": "our DFT code", "known_error": "In our tests on over 100 crystals, our DFT code's and VASP's mean charges of an element differed by 0.01 e in the median, and by about 0.3 e at most, in perchlorates, where our DFT code's match a calculation with all the electrons."}, "notes": ["A Bader charge is not an oxidation state: in a salt it's usually smaller, and in an alloy it also counts how the atoms share the space.", "Our own script averages the atoms' charges, and gives any maximum of the density on a bond between two like atoms of a non-metal or metalloid to those atoms.", "The values leave out spin–orbit coupling.", "The remaining notes are on the crystal's structure and ground state.", "The magnetic orders were compared without spin–orbit coupling, which is strong on Ir, and can change which is lowest.", "r²SCAN can choose the wrong magnetic order, or give one to a crystal that really has none."], "caution": "The crystal's structure or ground state is in some doubt; see the notes after the results.", "values": {"mean_charges_e": {"Na": 0.87, "Ir": 1.91, "O": -1.13}, "mean_basin_volumes_Å3": {"Na": 7.8, "Ir": 12.3, "O": 14.2}}, "structure": {"cell": {"a": 6.399, "b": 9.073, "c": 3.183}, "sites": [["Na", "2a", 0, 0, 0], ["Na", "4f", 0.25, 0.25, 0.5], ["Ir", "2b", 0.5, 0, 0], ["O", "4h", 0.2958, 0, 0.5], ["O", "4i", 0, 0.2903, 0]], "relaxed_in": "r²SCAN", "starting_structure": "a calculated one, made by putting other elements into a structure from the Materials Project or the Crystallography Open Database and relaxing it with the learned potential PET-OMat"}, "ground_state": {"method": "r²SCAN", "program": "our DFT code", "energy_above_hull_meV_per_atom": 18, "magnetic_order": "antiferromagnetic"}, "notes_on_the_results": {"notes": ["The remaining notes are on the crystal's structure and ground state.", "The crystal lies 18 meV per atom above another structure of this formula, one from our own calculations in space group C2/m.", "Without a U, the gap in r²SCAN of a compound with moments on an open d shell can be several times too narrow.", "By the formula's charges, its Ir has four 5d electrons, and in an octahedron spin–orbit coupling usually leaves such an ion with no moment (J = 0). So the real crystal may well have no moments on Ir, and no order of them. In our tests K₂OsBr₆ and Ba₂YIrO₆ kept their moments even with the coupling, though both are really non-magnetic (Warzanowski et al., doi:10.1103/PhysRevB.108.125120, 2023; and Hammerath et al., arXiv:1707.06027, 2017)."]}, "run_times": {"this_property": ["Our DFT code, r²SCAN single point with Bader charges (16 atoms, 192 k-points, spin-polarised): 11 s on 16 vCPUs (Intel Xeon)."]}}